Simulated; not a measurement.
{"material": "amorphous Hf₀.₈Sr₀.₂O₁.₁N₀.₄₇ on GaN", "family": "amorphous insulators on GaN and silicon carbide", "design": {"channel": "GaN", "host": "Hf", "guest": "Sr", "share": 0.2, "nitrogen": 0.3}, "what": "one periodic stack of amorphous Hf₀.₈Sr₀.₂O₁.₁N₀.₄₇ and GaN(0001), with two interfaces", "formula": "Ga120Hf34Sr8H18N142O52", "method": "Quenched from the melt with the learned potential PET-MAD, and partly relaxed in r²SCAN with the channel's inner planes held. The barriers use this stack's line-up, HSE06 edges for the channel, and dielectric-dependent PBE0 edges for the vibrating glass. The channel is two mirrored halves, whose backs are capped with hydrogen and face each other across a gap.", "check_against_measurements": {"summary": "Barriers for holes were compared with 18 photoemission values from three groups, mostly of simple oxides on GaN. A change of insulator within one group's values was 0.63 eV off, against 1.03 eV for predicting no change, but among the metal oxides alone it was hardly better than predicting no change. Barriers for electrons failed the same check (1.6 eV off, no better than no change), and oxynitrides, the interface's own dipole and the other properties are unchecked.", "properties": {"barrier for holes": {"bar": "missed, with an error in a change of 0.63 eV, where 0.5 was allowed and predicting no change gives 1.03", "least_change_taken_as_resolved": "0.65 eV"}}, "failed": {"barrier for electrons": "an error in a change of 1.63 eV, against a bar of 0.50 and 1.60 for predicting no change"}}, "known_limit": "Against 12 measured cases on GaN and SiC, ten of this method's conduction edges were within about 0.8 eV, as often high as low. MgO's was about 3 eV too low, and that of an oxide of Al and Ti 1.5 eV too high. So a change in the barrier for electrons between insulators was no better than predicting none.", "caveats": ["By our own rule, a cell is partly crystallised if its cations' strongest Bragg peak is over half a perfect crystal's. Glassy ones have 0.15 to 0.4 of it, and some lie between.", "The hybrid's gaps of these glasses can miss those of real films by about 2 eV either way. Silica's is 9.9 eV against a measured 8.9 (Afanas'ev and Stesmans, 2000), and MgO's barriers on GaN are 2.3 eV for holes and 0.1 for electrons, against a measured 1.2 and 2.8 (Supardan and colleagues, 2019)."], "against_photoemission": "This very pair wasn't compared. In the check's HfO₂ on GaN, the barrier for holes is 0.31 eV above the median of 2 series of measurements (whose values span 1.3 eV). Nitrogen moves the valence edge, and this design may miss by another amount.", "quench_ps": 13.8, "partly_crystallised": false, "strongest_bragg_peak_of_the_cations": 0.182, "barriers_ev": {"electrons": 1.22, "holes": 0.029}, "r2scan_gap_at_one_k_point_ev": 1.582, "largest_force_left_ev_angstrom": 1.07, "structure_from_learned_potential": {"lattice_angstrom": [[9.567, 5.524, 0.0], [-9.567, 5.524, 0.0], [0.0, 0.0, 46.35]], "sites_fractional": [["Ga", 0.0068, 0.5051, 0.6086], ["Ga", 0.1698, 0.8411, 0.5987], ["Ga", 0.0064, 0.0019, 0.6059], ["Ga", 0.1594, 0.3205, 0.6022], ["Ga", 0.3367, 0.6712, 0.5968], ["Ga", 0.3405, 0.1779, 0.6074], ["Ga", 0.4932, 0.5071, 0.6079], ["Ga", 0.6729, 0.8363, 0.6083], ["Ga", 0.4923, 0.9924, 0.6088], ["Ga", 0.667, 0.3335, 0.6091], ["Ga", 0.8343, 0.6622, 0.6104], ["Ga", 0.8288, 0.1633, 0.5957], ["N", 0.1687, 0.672, 0.5902], ["N", 0.3362, 0.0074, 0.591], ["N", 0.1703, 0.1638, 0.5897], ["N", 0.3239, 0.4963, 0.5903], ["N", 0.5072, 0.8352, 0.5916], ["N", 0.5078, 0.3462, 0.5928], ["N", 0.6684, 0.6677, 0.594], ["N", 0.8367, 0.9994, 0.5909], ["N", 0.6597, 0.1624, 0.5922], ["N", 0.8368, 0.4982, 0.594], ["N", 0.9966, 0.829, 0.5916], ["N", 0.9974, 0.3337, 0.591], ["Ga", 0.1648, 0.6661, 0.5476], ["Ga", 0.3352, 0.003, 0.549], ["Ga", 0.1676, 0.1652, 0.5486], ["Ga", 0.3334, 0.498, 0.548], ["Ga", 0.5042, 0.8368, 0.5489], ["Ga", 0.5014, 0.3355, 0.5505], ["Ga", 0.6672, 0.6661, 0.5511], ["Ga", 0.8338, 0.9973, 0.5484], ["Ga", 0.6629, 0.167, 0.5491], ["Ga", 0.8329, 0.4998, 0.5512], ["Ga", 0.9972, 0.8319, 0.5492], ["Ga", 0.0015, 0.3357, 0.5482], ["N", 0.0, 0.5, 0.5355], ["N", 0.1667, 0.8333, 0.5355], ["N", 0.0, 0.0, 0.5355], ["N", 0.1667, 0.3333, 0.5355], ["N", 0.3333, 0.6667, 0.5355], ["N", 0.3333, 0.1667, 0.5355], ["N", 0.5, 0.5, 0.5355], ["N", 0.6667, 0.8333, 0.5355], ["N", 0.5, 0.0, 0.5355], ["N", 0.6667, 0.3333, 0.5355], ["N", 0.8333, 0.6667, 0.5355], ["N", 0.8333, 0.1667, 0.5355], ["Ga", 0.0, 0.5, 0.4933], ["Ga", 0.1667, 0.8333, 0.4933], ["Ga", 0.0, 0.0, 0.4933], ["Ga", 0.1667, 0.3333, 0.4933], ["Ga", 0.3333, 0.6667, 0.4933], ["Ga", 0.3333, 0.1667, 0.4933], ["Ga", 0.5, 0.5, 0.4933], ["Ga", 0.6667, 0.8333, 0.4933], ["Ga", 0.5, 0.0, 0.4933], ["Ga", 0.6667, 0.3333, 0.4933], ["Ga", 0.8333, 0.6667, 0.4933], ["Ga", 0.8333, 0.1667, 0.4933], ["N", 0.1667, 0.6667, 0.4795], ["N", 0.3333, 1.0, 0.4795], ["N", 0.1667, 0.1667, 0.4795], ["N", 0.3333, 0.5, 0.4795], ["N", 0.5, 0.8333, 0.4795], ["N", 0.5, 0.3333, 0.4795], ["N", 0.6667, 0.6667, 0.4795], ["N", 0.8333, 1.0, 0.4795], ["N", 0.6667, 0.1667, 0.4795], ["N", 0.8333, 0.5, 0.4795], ["N", 0.0, 0.8333, 0.4795], ["N", 1.0, 0.3333, 0.4795], ["Ga", 0.1667, 0.6667, 0.4372], ["Ga", 0.3333, 1.0, 0.4372], ["Ga", 0.1667, 0.1667, 0.4372], ["Ga", 0.3333, 0.5, 0.4372], ["Ga", 0.5, 0.8333, 0.4372], ["Ga", 0.5, 0.3333, 0.4372], ["Ga", 0.6667, 0.6667, 0.4372], ["Ga", 0.8333, 1.0, 0.4372], ["Ga", 0.6667, 0.1667, 0.4372], ["Ga", 0.8333, 0.5, 0.4372], ["Ga", 0.0, 0.8333, 0.4372], ["Ga", 1.0, 0.3333, 0.4372], ["N", 0.0, 0.5, 0.4234], ["N", 0.1667, 0.8333, 0.4234], ["N", 0.0, 0.0, 0.4234], ["N", 0.1667, 0.3333, 0.4234], ["N", 0.3333, 0.6667, 0.4234], ["N", 0.3333, 0.1667, 0.4234], ["N", 0.5, 0.5, 0.4234], ["N", 0.6667, 0.8333, 0.4234], ["N", 0.5, 0.0, 0.4234], ["N", 0.6667, 0.3333, 0.4234], ["N", 0.8333, 0.6667, 0.4234], ["N", 0.8333, 0.1667, 0.4234], ["Ga", 0.0, 0.5, 0.3812], ["Ga", 0.1667, 0.8333, 0.3812], ["Ga", 0.0, 0.0, 0.3812], ["Ga", 0.1667, 0.3333, 0.3812], ["Ga", 0.3333, 0.6667, 0.3812], ["Ga", 0.3333, 0.1667, 0.3812], ["Ga", 0.5, 0.5, 0.3812], ["Ga", 0.6667, 0.8333, 0.3812], ["Ga", 0.5, 0.0, 0.3812], ["Ga", 0.6667, 0.3333, 0.3812], ["Ga", 0.8333, 0.6667, 0.3812], ["Ga", 0.8333, 0.1667, 0.3812], ["N", 0.1667, 0.6667, 0.3674], ["N", 0.3333, 1.0, 0.3674], ["N", 0.1667, 0.1667, 0.3674], ["N", 0.3333, 0.5, 0.3674], ["N", 0.5, 0.8333, 0.3674], ["N", 0.5, 0.3333, 0.3674], ["N", 0.6667, 0.6667, 0.3674], ["N", 0.8333, 1.0, 0.3674], ["N", 0.6667, 0.1667, 0.3674], ["N", 0.8333, 0.5, 0.3674], ["N", 0.0, 0.8333, 0.3674], ["N", 1.0, 0.3333, 0.3674], ["H", 0.3333, 1.0, 0.3454], ["H", 0.1667, 0.1667, 0.3454], ["H", 0.3333, 0.5, 0.3454], ["H", 0.5, 0.8333, 0.3454], ["H", 0.6667, 0.6667, 0.3454], ["H", 0.6667, 0.1667, 0.3454], ["H", 0.8333, 0.5, 0.3454], ["H", 0.0, 0.8333, 0.3454], ["H", 1.0, 0.3333, 0.3454], ["Ga", 0.0019, 0.5038, 0.9978], ["Ga", 0.1676, 0.8373, 0.999], ["Ga", 0.0033, 0.0071, 0.0014], ["Ga", 0.1761, 0.338, 0.9988], ["Ga", 0.3368, 0.671, 0.001], ["Ga", 0.3311, 0.1674, 0.0026], ["Ga", 0.5031, 0.5023, 0.0029], ["Ga", 0.6647, 0.8343, 0.0024], ["Ga", 0.5011, 0.001, 0.0002], ["Ga", 0.672, 0.3407, 0.9969], ["Ga", 0.8309, 0.67, 0.0005], ["Ga", 0.8383, 0.1751, 0.9996], ["N", 0.1672, 0.6691, 0.0127], ["N", 0.3329, 0.9993, 0.0144], ["N", 0.1681, 0.1723, 0.0151], ["N", 0.3369, 0.5045, 0.0147], ["N", 0.5, 0.8369, 0.0149], ["N", 0.5041, 0.3346, 0.0138], ["N", 0.6684, 0.6697, 0.0152], ["N", 0.8335, 0.0063, 0.0139], ["N", 0.6701, 0.1728, 0.0123], ["N", 0.8359, 0.5036, 0.0129], ["N", 0.9999, 0.8362, 0.0133], ["N", 0.006, 0.3394, 0.0125], ["Ga", 0.1663, 0.6668, 0.0555], ["Ga", 0.333, 0.999, 0.0562], ["Ga", 0.1668, 0.1678, 0.0567], ["Ga", 0.3332, 0.5002, 0.0565], ["Ga", 0.4997, 0.8339, 0.0566], ["Ga", 0.5013, 0.3332, 0.0561], ["Ga", 0.6674, 0.6672, 0.0569], ["Ga", 0.8336, 0.0014, 0.0561], ["Ga", 0.6674, 0.1679, 0.0553], ["Ga", 0.8335, 0.4998, 0.0554], ["Ga", 0.0003, 0.8336, 0.0558], ["Ga", 0.0011, 0.3344, 0.0553], ["N", 0.0, 0.5, 0.0698], ["N", 0.1667, 0.8333, 0.0698], ["N", 0.0, 0.0, 0.0698], ["N", 0.1667, 0.3333, 0.0698], ["N", 0.3333, 0.6667, 0.0698], ["N", 0.3333, 0.1667, 0.0698], ["N", 0.5, 0.5, 0.0698], ["N", 0.6667, 0.8333, 0.0698], ["N", 0.5, 0.0, 0.0698], ["N", 0.6667, 0.3333, 0.0698], ["N", 0.8333, 0.6667, 0.0698], ["N", 0.8333, 0.1667, 0.0698], ["Ga", 0.0, 0.5, 0.1121], ["Ga", 0.1667, 0.8333, 0.1121], ["Ga", 0.0, 0.0, 0.1121], ["Ga", 0.1667, 0.3333, 0.1121], ["Ga", 0.3333, 0.6667, 0.1121], ["Ga", 0.3333, 0.1667, 0.1121], ["Ga", 0.5, 0.5, 0.1121], ["Ga", 0.6667, 0.8333, 0.1121], ["Ga", 0.5, 0.0, 0.1121], ["Ga", 0.6667, 0.3333, 0.1121], ["Ga", 0.8333, 0.6667, 0.1121], ["Ga", 0.8333, 0.1667, 0.1121], ["N", 0.1667, 0.6667, 0.1259], ["N", 0.3333, 1.0, 0.1259], ["N", 0.1667, 0.1667, 0.1259], ["N", 0.3333, 0.5, 0.1259], ["N", 0.5, 0.8333, 0.1259], ["N", 0.5, 0.3333, 0.1259], ["N", 0.6667, 0.6667, 0.1259], ["N", 0.8333, 1.0, 0.1259], ["N", 0.6667, 0.1667, 0.1259], ["N", 0.8333, 0.5, 0.1259], ["N", 0.0, 0.8333, 0.1259], ["N", 1.0, 0.3333, 0.1259], ["Ga", 0.1667, 0.6667, 0.1681], ["Ga", 0.3333, 1.0, 0.1681], ["Ga", 0.1667, 0.1667, 0.1681], ["Ga", 0.3333, 0.5, 0.1681], ["Ga", 0.5, 0.8333, 0.1681], ["Ga", 0.5, 0.3333, 0.1681], ["Ga", 0.6667, 0.6667, 0.1681], ["Ga", 0.8333, 1.0, 0.1681], ["Ga", 0.6667, 0.1667, 0.1681], ["Ga", 0.8333, 0.5, 0.1681], ["Ga", 0.0, 0.8333, 0.1681], ["Ga", 1.0, 0.3333, 0.1681], ["N", 0.0, 0.5, 0.1819], ["N", 0.1667, 0.8333, 0.1819], ["N", 0.0, 0.0, 0.1819], ["N", 0.1667, 0.3333, 0.1819], ["N", 0.3333, 0.6667, 0.1819], ["N", 0.3333, 0.1667, 0.1819], ["N", 0.5, 0.5, 0.1819], ["N", 0.6667, 0.8333, 0.1819], ["N", 0.5, 0.0, 0.1819], ["N", 0.6667, 0.3333, 0.1819], ["N", 0.8333, 0.6667, 0.1819], ["N", 0.8333, 0.1667, 0.1819], ["Ga", 0.0, 0.5, 0.2241], ["Ga", 0.1667, 0.8333, 0.2241], ["Ga", 0.0, 0.0, 0.2241], ["Ga", 0.1667, 0.3333, 0.2241], ["Ga", 0.3333, 0.6667, 0.2241], ["Ga", 0.3333, 0.1667, 0.2241], ["Ga", 0.5, 0.5, 0.2241], ["Ga", 0.6667, 0.8333, 0.2241], ["Ga", 0.5, 0.0, 0.2241], ["Ga", 0.6667, 0.3333, 0.2241], ["Ga", 0.8333, 0.6667, 0.2241], ["Ga", 0.8333, 0.1667, 0.2241], ["N", 0.1667, 0.6667, 0.2379], ["N", 0.3333, 1.0, 0.2379], ["N", 0.1667, 0.1667, 0.2379], ["N", 0.3333, 0.5, 0.2379], ["N", 0.5, 0.8333, 0.2379], ["N", 0.5, 0.3333, 0.2379], ["N", 0.6667, 0.6667, 0.2379], ["N", 0.8333, 1.0, 0.2379], ["N", 0.6667, 0.1667, 0.2379], ["N", 0.8333, 0.5, 0.2379], ["N", 0.0, 0.8333, 0.2379], ["N", 1.0, 0.3333, 0.2379], ["H", 0.3333, 1.0, 0.26], ["H", 0.1667, 0.1667, 0.26], ["H", 0.3333, 0.5, 0.26], ["H", 0.5, 0.8333, 0.26], ["H", 0.6667, 0.6667, 0.26], ["H", 0.6667, 0.1667, 0.26], ["H", 0.8333, 0.5, 0.26], ["H", 0.0, 0.8333, 0.26], ["H", 1.0, 0.3333, 0.26], ["O", 0.5189, 0.1995, 0.7838], ["Hf", 0.4776, 0.1627, 0.9438], ["Sr", 0.1346, 0.0098, 0.9241], ["O", 0.2906, 0.5671, 0.6952], ["Hf", 0.6391, 0.5084, 0.9313], ["O", 0.2524, 0.3665, 0.8655], ["O", 0.3603, 0.6785, 0.9609], ["Hf", 0.1912, 0.7362, 0.8257], ["O", 0.4412, 0.5574, 0.6435], ["O", 0.0129, 0.958, 0.7036], ["O", 0.7224, 0.9946, 0.9071], ["O", 0.2977, 0.0735, 0.6935], ["Hf", 0.5066, 0.5941, 0.7806], ["N", 0.9926, 0.4999, 0.955], ["Hf", 0.9779, 0.6628, 0.939], ["N", 0.1147, 0.2537, 0.6998], ["O", 0.1926, 0.5859, 0.7518], ["Hf", 0.5196, 0.0639, 0.8137], ["Sr", 0.5333, 0.8536, 0.6895], ["N", 0.0668, 0.5257, 0.6471], ["O", 0.1453, 0.821, 0.9585], ["N", 0.5507, 0.6223, 0.9024], ["Hf", 0.5798, 0.357, 0.8208], ["Hf", 0.0444, 0.3632, 0.9387], ["O", 0.0751, 0.7575, 0.9009], ["N", 0.9559, 0.4309, 0.7063], ["Sr", 0.6744, 0.2553, 0.7379], ["Hf", 0.3687, 0.7797, 0.7618], ["O", 0.5002, 0.7266, 0.748], ["O", 0.3556, 0.8964, 0.7317], ["O", 0.0588, 0.7977, 0.8319], ["Hf", 0.8871, 0.4015, 0.8179], ["O", 0.2604, 0.8691, 0.7905], ["O", 0.5162, 0.517, 0.9625], ["O", 0.1619, 0.1344, 0.8089], ["N", 0.7114, 0.6606, 0.7729], ["Hf", 0.187, 0.9201, 0.7219], ["O", 0.9378, 0.114, 0.8569], ["O", 0.7153, 0.7754, 0.7015], ["N", 0.5799, 0.6543, 0.8282], ["O", 0.6258, 0.1197, 0.6954], ["Hf", 0.7835, 0.3398, 0.9185], ["N", 0.8117, 0.5311, 0.9055], ["O", 0.8371, 0.3554, 0.7785], ["O", 0.2231, 0.1101, 0.8753], ["N", 0.2084, 0.0951, 0.7528], ["O", 0.8599, 0.981, 0.7491], ["Hf", 0.1268, 0.4273, 0.7201], ["Hf", 0.8199, 0.9862, 0.9437], ["O", 0.1548, 0.307, 0.6425], ["Hf", 0.8596, 0.8456, 0.668], ["N", 0.6356, 0.2015, 0.893], ["Hf", 0.4404, 0.1934, 0.8807], ["Hf", 0.7179, 0.8215, 0.886], ["Sr", 0.5958, 0.5138, 0.6874], ["N", 0.2072, 0.3671, 0.9582], ["O", 0.5263, 0.3931, 0.8604], ["Sr", 0.8537, 0.2427, 0.6697], ["Hf", 0.1118, 0.9446, 0.7892], ["O", 0.492, 0.0052, 0.9604], ["Hf", 0.9593, 0.5935, 0.68], ["Hf", 0.4974, 0.7879, 0.8321], ["N", 0.0212, 0.8215, 0.7541], ["Hf", 0.2415, 0.5018, 0.6562], ["N", 0.6603, 0.9225, 0.8545], ["Hf", 0.1696, 0.4478, 0.7861], ["Hf", 0.4813, 0.1282, 0.6677], ["O", 0.6663, 0.8386, 0.9631], ["Hf", 0.9286, 0.654, 0.8703], ["Hf", 0.8257, 0.7816, 0.7384], ["O", 0.1144, 0.7558, 0.6958], ["O", 0.2167, 0.524, 0.911], ["Sr", 0.3376, 0.8219, 0.9242], ["N", 0.4504, 0.959, 0.6473], ["O", 0.5166, 0.3457, 0.7296], ["O", 0.3183, 0.1496, 0.9633], ["O", 0.0494, 0.2875, 0.7582], ["N", 0.9476, 0.3205, 0.8966], ["N", 0.3632, 0.2125, 0.6466], ["Hf", 0.1808, 0.1468, 0.6694], ["O", 0.068, 0.3577, 0.8251], ["O", 0.6694, 0.2985, 0.6483], ["Hf", 0.3891, 0.2808, 0.762], ["O", 0.3832, 0.8878, 0.8402], ["O", 0.322, 0.432, 0.7593], ["O", 0.9187, 0.8985, 0.8047], ["O", 0.5449, 0.9123, 0.7934], ["O", 0.8634, 0.191, 0.9566], ["O", 0.9988, 0.0271, 0.9624], ["Sr", 0.9599, 0.5774, 0.7526], ["Hf", 0.4568, 0.5267, 0.8635], ["N", 0.7196, 0.1972, 0.8298], ["N", 0.6651, 0.345, 0.9547], ["O", 0.7091, 0.8689, 0.6472], ["O", 0.4737, 0.3271, 0.9153], ["O", 0.3352, 0.6299, 0.857], ["N", 0.0215, 0.0058, 0.6455], ["O", 0.3636, 0.0395, 0.9108], ["O", 0.0494, 0.5694, 0.8553], ["O", 0.8133, 0.6526, 0.9594], ["O", 0.8289, 0.6122, 0.7124], ["Hf", 0.1273, 0.4525, 0.8718], ["O", 0.3474, 0.6399, 0.7987], ["Hf", 0.3696, 0.5349, 0.9395], ["Hf", 0.0498, 0.117, 0.7345], ["Hf", 0.132, 0.1726, 0.8481], ["N", 0.7938, 0.5214, 0.8274], ["O", 0.8723, 0.8802, 0.9146], ["O", 0.0769, 0.5683, 0.7994], ["Sr", 0.8398, 0.0624, 0.7988], ["Hf", 0.7844, 0.7039, 0.8157], ["N", 0.8457, 0.6659, 0.6514], ["Hf", 0.7623, 0.1258, 0.8713], ["N", 0.4601, 0.4047, 0.7991], ["O", 0.8264, 0.7563, 0.8612], ["O", 0.4429, 0.159, 0.838]]}, "structure_after_r2scan": {"lattice_angstrom": [[9.567, 5.524, 0.0], [-9.567, 5.524, 0.0], [0.0, 0.0, 46.35]], "sites_fractional": [["Ga", 0.006, 0.5021, 0.6089], ["Ga", 0.1744, 0.8356, 0.6008], ["Ga", 0.007, 0.9981, 0.6063], ["Ga", 0.1645, 0.321, 0.6016], ["Ga", 0.3469, 0.6609, 0.6047], ["Ga", 0.3389, 0.1738, 0.6067], ["Ga", 0.4952, 0.4983, 0.6023], ["Ga", 0.672, 0.8352, 0.608], ["Ga", 0.4919, 0.9891, 0.6083], ["Ga", 0.6682, 0.329, 0.6083], ["Ga", 0.8354, 0.6606, 0.6113], ["Ga", 0.8327, 0.1622, 0.5959], ["N", 0.1767, 0.6669, 0.5927], ["N", 0.3361, 0.0046, 0.5907], ["N", 0.1688, 0.1595, 0.5895], ["N", 0.3286, 0.4897, 0.5883], ["N", 0.5062, 0.8312, 0.592], ["N", 0.5092, 0.338, 0.5913], ["N", 0.669, 0.6656, 0.5938], ["N", 0.8378, 0.9969, 0.5909], ["N", 0.6623, 0.1592, 0.5919], ["N", 0.8368, 0.4968, 0.594], ["N", 0.0001, 0.8253, 0.5923], ["N", 0.0002, 0.3331, 0.5909], ["Ga", 0.1681, 0.6659, 0.5497], ["Ga", 0.3343, 0.002, 0.5491], ["Ga", 0.1673, 0.1647, 0.5487], ["Ga", 0.333, 0.4991, 0.5475], ["Ga", 0.5015, 0.8339, 0.55], ["Ga", 0.5012, 0.3338, 0.5495], ["Ga", 0.6681, 0.6671, 0.5506], ["Ga", 0.8338, 0.9969, 0.5486], ["Ga", 0.663, 0.166, 0.5492], ["Ga", 0.8335, 0.5, 0.5513], ["Ga", 0.9987, 0.8315, 0.5499], ["Ga", 0.0018, 0.3359, 0.5485], ["N", 0.0, 0.5, 0.5355], ["N", 0.1667, 0.8333, 0.5355], ["N", 0.0, 0.0, 0.5355], ["N", 0.1667, 0.3333, 0.5355], ["N", 0.3333, 0.6667, 0.5355], ["N", 0.3333, 0.1667, 0.5355], ["N", 0.5, 0.5, 0.5355], ["N", 0.6667, 0.8333, 0.5355], ["N", 0.5, 0.0, 0.5355], ["N", 0.6667, 0.3333, 0.5355], ["N", 0.8333, 0.6667, 0.5355], ["N", 0.8333, 0.1667, 0.5355], ["Ga", 0.0, 0.5, 0.4933], ["Ga", 0.1667, 0.8333, 0.4933], ["Ga", 0.0, 0.0, 0.4933], ["Ga", 0.1667, 0.3333, 0.4933], ["Ga", 0.3333, 0.6667, 0.4933], ["Ga", 0.3333, 0.1667, 0.4933], ["Ga", 0.5, 0.5, 0.4933], ["Ga", 0.6667, 0.8333, 0.4933], ["Ga", 0.5, 0.0, 0.4933], ["Ga", 0.6667, 0.3333, 0.4933], ["Ga", 0.8333, 0.6667, 0.4933], ["Ga", 0.8333, 0.1667, 0.4933], ["N", 0.1667, 0.6667, 0.4795], ["N", 0.3333, 1.0, 0.4795], ["N", 0.1667, 0.1667, 0.4795], ["N", 0.3333, 0.5, 0.4795], ["N", 0.5, 0.8333, 0.4795], ["N", 0.5, 0.3333, 0.4795], ["N", 0.6667, 0.6667, 0.4795], ["N", 0.8333, 1.0, 0.4795], ["N", 0.6667, 0.1667, 0.4795], ["N", 0.8333, 0.5, 0.4795], ["N", 0.0, 0.8333, 0.4795], ["N", 1.0, 0.3333, 0.4795], ["Ga", 0.1667, 0.6667, 0.4372], ["Ga", 0.3333, 1.0, 0.4372], ["Ga", 0.1667, 0.1667, 0.4372], ["Ga", 0.3333, 0.5, 0.4372], ["Ga", 0.5, 0.8333, 0.4372], ["Ga", 0.5, 0.3333, 0.4372], ["Ga", 0.6667, 0.6667, 0.4372], ["Ga", 0.8333, 1.0, 0.4372], ["Ga", 0.6667, 0.1667, 0.4372], ["Ga", 0.8333, 0.5, 0.4372], ["Ga", 0.0, 0.8333, 0.4372], ["Ga", 1.0, 0.3333, 0.4372], ["N", 0.0, 0.5, 0.4234], ["N", 0.1667, 0.8333, 0.4234], ["N", 0.0, 0.0, 0.4234], ["N", 0.1667, 0.3333, 0.4234], ["N", 0.3333, 0.6667, 0.4234], ["N", 0.3333, 0.1667, 0.4234], ["N", 0.5, 0.5, 0.4234], ["N", 0.6667, 0.8333, 0.4234], ["N", 0.5, 0.0, 0.4234], ["N", 0.6667, 0.3333, 0.4234], ["N", 0.8333, 0.6667, 0.4234], ["N", 0.8333, 0.1667, 0.4234], ["Ga", 0.0, 0.5, 0.3812], ["Ga", 0.1667, 0.8333, 0.3812], ["Ga", 0.0, 0.0, 0.3812], ["Ga", 0.1667, 0.3333, 0.3812], ["Ga", 0.3333, 0.6667, 0.3812], ["Ga", 0.3333, 0.1667, 0.3812], ["Ga", 0.5, 0.5, 0.3812], ["Ga", 0.6667, 0.8333, 0.3812], ["Ga", 0.5, 0.0, 0.3812], ["Ga", 0.6667, 0.3333, 0.3812], ["Ga", 0.8333, 0.6667, 0.3812], ["Ga", 0.8333, 0.1667, 0.3812], ["N", 0.1667, 0.6667, 0.3674], ["N", 0.3333, 1.0, 0.3674], ["N", 0.1667, 0.1667, 0.3674], ["N", 0.3333, 0.5, 0.3674], ["N", 0.5, 0.8333, 0.3674], ["N", 0.5, 0.3333, 0.3674], ["N", 0.6667, 0.6667, 0.3674], ["N", 0.8333, 1.0, 0.3674], ["N", 0.6667, 0.1667, 0.3674], ["N", 0.8333, 0.5, 0.3674], ["N", 0.0, 0.8333, 0.3674], ["N", 1.0, 0.3333, 0.3674], ["H", 0.3333, 1.0, 0.3454], ["H", 0.1667, 0.1667, 0.3454], ["H", 0.3333, 0.5, 0.3454], ["H", 0.5, 0.8333, 0.3454], ["H", 0.6667, 0.6667, 0.3454], ["H", 0.6667, 0.1667, 0.3454], ["H", 0.8333, 0.5, 0.3454], ["H", 0.0, 0.8333, 0.3454], ["H", 1.0, 0.3333, 0.3454], ["Ga", 0.9998, 0.4999, 0.9982], ["Ga", 0.1647, 0.8343, 0.9991], ["Ga", 0.9988, 0.0052, 0.0008], ["Ga", 0.1726, 0.3343, 0.9997], ["Ga", 0.3339, 0.6678, 0.9997], ["Ga", 0.327, 0.1638, 0.0029], ["Ga", 0.5005, 0.5, 0.003], ["Ga", 0.6625, 0.8314, 0.0024], ["Ga", 0.4974, 0.9969, 0.0004], ["Ga", 0.6668, 0.3367, 0.9975], ["Ga", 0.8289, 0.6674, 1.0], ["Ga", 0.8331, 0.1714, 0.9997], ["N", 0.1658, 0.6665, 0.0127], ["N", 0.3302, 0.9962, 0.0146], ["N", 0.1642, 0.168, 0.0154], ["N", 0.3348, 0.5031, 0.0147], ["N", 0.4965, 0.8325, 0.0147], ["N", 0.4996, 0.3319, 0.0143], ["N", 0.6668, 0.6672, 0.0152], ["N", 0.8299, 0.0037, 0.0143], ["N", 0.6657, 0.1689, 0.0128], ["N", 0.8335, 0.501, 0.013], ["N", 0.9973, 0.8348, 0.0131], ["N", 0.002, 0.3351, 0.0129], ["Ga", 0.1664, 0.6665, 0.0552], ["Ga", 0.3326, 0.9986, 0.0562], ["Ga", 0.1662, 0.1672, 0.0567], ["Ga", 0.3331, 0.5005, 0.0563], ["Ga", 0.4989, 0.8331, 0.0563], ["Ga", 0.5008, 0.333, 0.0561], ["Ga", 0.6673, 0.6669, 0.0568], ["Ga", 0.8333, 0.0012, 0.0561], ["Ga", 0.6667, 0.1673, 0.0553], ["Ga", 0.8332, 0.4996, 0.0553], ["Ga", 0.9999, 0.8335, 0.0555], ["Ga", 0.0005, 0.3339, 0.0554], ["N", 0.0, 0.5, 0.0698], ["N", 0.1667, 0.8333, 0.0698], ["N", 0.0, 0.0, 0.0698], ["N", 0.1667, 0.3333, 0.0698], ["N", 0.3333, 0.6667, 0.0698], ["N", 0.3333, 0.1667, 0.0698], ["N", 0.5, 0.5, 0.0698], ["N", 0.6667, 0.8333, 0.0698], ["N", 0.5, 0.0, 0.0698], ["N", 0.6667, 0.3333, 0.0698], ["N", 0.8333, 0.6667, 0.0698], ["N", 0.8333, 0.1667, 0.0698], ["Ga", 0.0, 0.5, 0.1121], ["Ga", 0.1667, 0.8333, 0.1121], ["Ga", 0.0, 0.0, 0.1121], ["Ga", 0.1667, 0.3333, 0.1121], ["Ga", 0.3333, 0.6667, 0.1121], ["Ga", 0.3333, 0.1667, 0.1121], ["Ga", 0.5, 0.5, 0.1121], ["Ga", 0.6667, 0.8333, 0.1121], ["Ga", 0.5, 0.0, 0.1121], ["Ga", 0.6667, 0.3333, 0.1121], ["Ga", 0.8333, 0.6667, 0.1121], ["Ga", 0.8333, 0.1667, 0.1121], ["N", 0.1667, 0.6667, 0.1259], ["N", 0.3333, 1.0, 0.1259], ["N", 0.1667, 0.1667, 0.1259], ["N", 0.3333, 0.5, 0.1259], ["N", 0.5, 0.8333, 0.1259], ["N", 0.5, 0.3333, 0.1259], ["N", 0.6667, 0.6667, 0.1259], ["N", 0.8333, 1.0, 0.1259], ["N", 0.6667, 0.1667, 0.1259], ["N", 0.8333, 0.5, 0.1259], ["N", 0.0, 0.8333, 0.1259], ["N", 1.0, 0.3333, 0.1259], ["Ga", 0.1667, 0.6667, 0.1681], ["Ga", 0.3333, 1.0, 0.1681], ["Ga", 0.1667, 0.1667, 0.1681], ["Ga", 0.3333, 0.5, 0.1681], ["Ga", 0.5, 0.8333, 0.1681], ["Ga", 0.5, 0.3333, 0.1681], ["Ga", 0.6667, 0.6667, 0.1681], ["Ga", 0.8333, 1.0, 0.1681], ["Ga", 0.6667, 0.1667, 0.1681], ["Ga", 0.8333, 0.5, 0.1681], ["Ga", 0.0, 0.8333, 0.1681], ["Ga", 1.0, 0.3333, 0.1681], ["N", 0.0, 0.5, 0.1819], ["N", 0.1667, 0.8333, 0.1819], ["N", 0.0, 0.0, 0.1819], ["N", 0.1667, 0.3333, 0.1819], ["N", 0.3333, 0.6667, 0.1819], ["N", 0.3333, 0.1667, 0.1819], ["N", 0.5, 0.5, 0.1819], ["N", 0.6667, 0.8333, 0.1819], ["N", 0.5, 0.0, 0.1819], ["N", 0.6667, 0.3333, 0.1819], ["N", 0.8333, 0.6667, 0.1819], ["N", 0.8333, 0.1667, 0.1819], ["Ga", 0.0, 0.5, 0.2241], ["Ga", 0.1667, 0.8333, 0.2241], ["Ga", 0.0, 0.0, 0.2241], ["Ga", 0.1667, 0.3333, 0.2241], ["Ga", 0.3333, 0.6667, 0.2241], ["Ga", 0.3333, 0.1667, 0.2241], ["Ga", 0.5, 0.5, 0.2241], ["Ga", 0.6667, 0.8333, 0.2241], ["Ga", 0.5, 0.0, 0.2241], ["Ga", 0.6667, 0.3333, 0.2241], ["Ga", 0.8333, 0.6667, 0.2241], ["Ga", 0.8333, 0.1667, 0.2241], ["N", 0.1667, 0.6667, 0.2379], ["N", 0.3333, 1.0, 0.2379], ["N", 0.1667, 0.1667, 0.2379], ["N", 0.3333, 0.5, 0.2379], ["N", 0.5, 0.8333, 0.2379], ["N", 0.5, 0.3333, 0.2379], ["N", 0.6667, 0.6667, 0.2379], ["N", 0.8333, 1.0, 0.2379], ["N", 0.6667, 0.1667, 0.2379], ["N", 0.8333, 0.5, 0.2379], ["N", 0.0, 0.8333, 0.2379], ["N", 1.0, 0.3333, 0.2379], ["H", 0.3333, 1.0, 0.26], ["H", 0.1667, 0.1667, 0.26], ["H", 0.3333, 0.5, 0.26], ["H", 0.5, 0.8333, 0.26], ["H", 0.6667, 0.6667, 0.26], ["H", 0.6667, 0.1667, 0.26], ["H", 0.8333, 0.5, 0.26], ["H", 0.0, 0.8333, 0.26], ["H", 1.0, 0.3333, 0.26], ["O", 0.4941, 0.1668, 0.7821], ["Hf", 0.4656, 0.1511, 0.9442], ["Sr", 0.1217, 0.9973, 0.9251], ["O", 0.2821, 0.5749, 0.6967], ["Hf", 0.633, 0.501, 0.9314], ["O", 0.2469, 0.3467, 0.8577], ["O", 0.3482, 0.6657, 0.9592], ["Hf", 0.1861, 0.7225, 0.8284], ["O", 0.3932, 0.5949, 0.6393], ["O", 0.0084, 0.9655, 0.7048], ["O", 0.6953, 0.9771, 0.9068], ["O", 0.2919, 0.0729, 0.6923], ["Hf", 0.5276, 0.5996, 0.7862], ["N", 0.9929, 0.4897, 0.9559], ["Hf", 0.9755, 0.6503, 0.9395], ["N", 0.1194, 0.2743, 0.6978], ["O", 0.1943, 0.5895, 0.7526], ["Hf", 0.4884, 0.0447, 0.8137], ["Sr", 0.5095, 0.8396, 0.6863], ["N", 0.0407, 0.5099, 0.6489], ["O", 0.1371, 0.8124, 0.9593], ["N", 0.547, 0.6134, 0.9038], ["Hf", 0.6004, 0.353, 0.8258], ["Hf", 0.0403, 0.3504, 0.9391], ["O", 0.073, 0.7396, 0.9017], ["N", 0.9373, 0.4308, 0.7082], ["Sr", 0.6572, 0.2388, 0.7397], ["Hf", 0.3763, 0.7762, 0.7632], ["O", 0.4979, 0.7113, 0.7501], ["O", 0.3511, 0.8923, 0.7337], ["O", 0.0466, 0.7765, 0.8334], ["Hf", 0.8878, 0.394, 0.8173], ["O", 0.2727, 0.8815, 0.795], ["O", 0.5122, 0.5115, 0.963], ["O", 0.2272, 0.1592, 0.8077], ["N", 0.7397, 0.712, 0.7787], ["Hf", 0.1898, 0.9231, 0.7222], ["O", 0.958, 0.1576, 0.8582], ["O", 0.7147, 0.7905, 0.7038], ["N", 0.583, 0.6495, 0.8319], ["O", 0.6107, 0.1132, 0.6953], ["Hf", 0.7711, 0.3201, 0.9216], ["N", 0.8073, 0.5152, 0.9078], ["O", 0.8247, 0.3539, 0.7784], ["O", 0.2085, 0.0952, 0.8752], ["N", 0.2059, 0.0978, 0.7518], ["O", 0.8762, 0.0012, 0.7518], ["Hf", 0.1138, 0.4358, 0.7208], ["Hf", 0.8057, 0.9843, 0.9429], ["O", 0.1526, 0.3007, 0.641], ["Hf", 0.853, 0.8445, 0.6694], ["N", 0.6216, 0.1923, 0.895], ["Hf", 0.4283, 0.1867, 0.8819], ["Hf", 0.7117, 0.8113, 0.8865], ["Sr", 0.5809, 0.5267, 0.6988], ["N", 0.2017, 0.3552, 0.9595], ["O", 0.5286, 0.3897, 0.8622], ["Sr", 0.8346, 0.2383, 0.6711], ["Hf", 0.1317, 0.9587, 0.7891], ["O", 0.4849, 0.9966, 0.9607], ["Hf", 0.9465, 0.5937, 0.6818], ["Hf", 0.4992, 0.7864, 0.8345], ["N", 0.0289, 0.8287, 0.7557], ["Hf", 0.2079, 0.4835, 0.6596], ["N", 0.6809, 0.9241, 0.8527], ["Hf", 0.1756, 0.4548, 0.7864], ["Hf", 0.474, 0.1282, 0.6671], ["O", 0.6616, 0.8347, 0.9634], ["Hf", 0.9208, 0.6269, 0.8721], ["Hf", 0.8372, 0.8031, 0.7404], ["O", 0.1069, 0.7562, 0.6963], ["O", 0.206, 0.4746, 0.9085], ["Sr", 0.3418, 0.8153, 0.9207], ["N", 0.4378, 0.9575, 0.6464], ["O", 0.5065, 0.3394, 0.7322], ["O", 0.3072, 0.1381, 0.9641], ["O", 0.0593, 0.3014, 0.7564], ["N", 0.9272, 0.2984, 0.8988], ["N", 0.3608, 0.219, 0.6455], ["Hf", 0.1778, 0.1504, 0.6683], ["O", 0.0536, 0.3475, 0.8206], ["O", 0.661, 0.288, 0.647], ["Hf", 0.3929, 0.2764, 0.7673], ["O", 0.3794, 0.8769, 0.8441], ["O", 0.3314, 0.4289, 0.7704], ["O", 0.9654, 0.9452, 0.8147], ["O", 0.5462, 0.9088, 0.7954], ["O", 0.8482, 0.1864, 0.9571], ["O", 0.9859, 0.0277, 0.9623], ["Sr", 0.9488, 0.5784, 0.7548], ["Hf", 0.4473, 0.5168, 0.8646], ["N", 0.7074, 0.2008, 0.8306], ["N", 0.6523, 0.3336, 0.9561], ["O", 0.7044, 0.8631, 0.6471], ["O", 0.4603, 0.3198, 0.9165], ["O", 0.343, 0.6284, 0.8595], ["N", 0.0163, 0.0009, 0.6461], ["O", 0.3511, 0.0291, 0.9114], ["O", 0.0499, 0.5462, 0.8569], ["O", 0.811, 0.6463, 0.9594], ["O", 0.8242, 0.6254, 0.7145], ["Hf", 0.0975, 0.397, 0.8699], ["O", 0.3473, 0.6469, 0.8012], ["Hf", 0.3614, 0.5189, 0.9393], ["Hf", 0.0586, 0.1323, 0.7337], ["Hf", 0.122, 0.1394, 0.8441], ["N", 0.8056, 0.5244, 0.8305], ["O", 0.8678, 0.8876, 0.9142], ["O", 0.0747, 0.5725, 0.7996], ["Sr", 0.819, 0.0497, 0.8005], ["Hf", 0.8147, 0.7211, 0.8203], ["N", 0.8377, 0.6646, 0.6524], ["Hf", 0.7505, 0.1215, 0.8717], ["N", 0.5365, 0.4256, 0.7951], ["O", 0.8301, 0.7453, 0.8653], ["O", 0.4395, 0.1528, 0.84]]}, "definitions": "The barrier for holes is the channel's valence edge less the insulator's, and that for electrons is the insulator's conduction edge less the channel's. By our own rule, the glass's valence edge passes over one filled level for every 20 anions, which in oxides usually puts it 0.2 to 0.7 eV under the highest, and with nitrogen can put it further. Its conduction edge passes over up to as many empty levels that are spread over fewer than ten atoms.", "run_times": ["r²SCAN and HSE06 on the channel's crystal (4 atoms): 11 s on 16 vCPUs (Intel Xeon).", "melt, quench and vibrations of the glass with PET-MAD, 6 runs (103 atoms): 1,780 to 2,377 s each on 4 vCPUs (AMD EPYC).", "r²SCAN relaxation of the glass in the DFT code, 6 runs (103 atoms): 278 to 974 s each on 16 vCPUs (AMD EPYC, Intel Xeon).", "levels of the glass in the DFT code, once with HSE06 and twice with dielectric-dependent PBE0, 6 runs (103 atoms): 514 to 1,529 s each on 16 vCPUs (AMD EPYC, Intel Xeon).", "melt and quench of the insulator on the channel with PET-MAD, 10 runs (284 atoms): 1,105 to 1,804 s each on 16 vCPUs (AMD EPYC, Intel Xeon).", "r²SCAN relaxation of the stack in the DFT code, 10 runs (374 atoms): 519 to 930 s each on 16 vCPUs (AMD EPYC, Intel Xeon)."]}